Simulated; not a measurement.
{"series": "Capture at the (0/-1) level of Be_Si in 4H-SiC, alone and with a neighbouring defect", "what_changes": "the neighbour", "about": "These values are gathered from the members' own records, and the series may have further members that aren't given here. A pair of members is compared in the methods that have both. The methods disagree on it if two put it in opposite orders, each by more than any stated margin, and it's otherwise too close to tell if one is within that margin. Signs are counted likewise. A percentage is null where the mean size is within the margin. Agreement between methods doesn't show that they're right.", "quantities": [{"quantity": "the level above the valence band, in eV", "methods_and_checks": ["DFT, in supercells of 120 to 224 sites, with the screened hybrid HSE06, r²SCAN with 1/ε∞ of exact exchange (DD-r²SCAN), the middle-range hybrid HISS and plain r²SCAN. Each has its own band edges and its own curves, along the line between the two charges' minima. A small v is a vacancy. HSE06's levels passed their lab check, missing 55 measured ones, mostly in Si, Ge and GaN, by 0.13 eV on average (10% of the gap), while HISS's and r²SCAN's failed it. HSE06's differences within a host missed by 0.14 eV, nearly their own mean size, its only three in oxides were about 0.4 eV too shallow, and no gate oxide or silicon nitride was checked."], "members": [{"member": "Be_Si", "note": "It lies on the hexagonal site of Si. Its own record has further notes.", "DD-r²SCAN": 0.49, "HISS": 0.56, "r²SCAN": 0.16}, {"member": "Be_Si–H_i", "note": "It lies on the quasi-cubic site of Si. Its own record has further notes.", "HSE06": 0.28, "DD-r²SCAN": 0.44, "HISS": 0.51}, {"member": "Be_Si–Be_Si", "note": "It lies on the hexagonal site of Si and the hexagonal site of Si.", "HSE06": 0.2, "DD-r²SCAN": 0.36, "HISS": 0.36}, {"member": "B_C–Be_Si", "note": "It lies on the hexagonal site of Si and the quasi-cubic site of C. 0 is never the stable charge.", "HSE06": 0.34, "DD-r²SCAN": 0.47, "HISS": 0.4, "r²SCAN": 0.22}, {"member": "B_Si–Be_Si", "note": "It lies on the hexagonal site of Si and the hexagonal site of Si.", "HSE06": 0.22, "DD-r²SCAN": 0.36, "HISS": 0.42}, {"member": "Be_Si–N_C", "note": "It lies on the hexagonal site of C and the hexagonal site of Si.", "HSE06": 0.49, "DD-r²SCAN": 0.66, "r²SCAN": 0.22}, {"member": "Be_Si–F_C", "note": "It lies on the hexagonal site of Si and the quasi-cubic site of C. 0 is never the stable charge. Its own record has further notes.", "HSE06": 1.91, "DD-r²SCAN": 2.1, "HISS": 2.33}, {"member": "Be_Si–F_i", "note": "It lies on the hexagonal site of Si.", "HSE06": 1.0, "DD-r²SCAN": 1.23, "HISS": 1.39, "r²SCAN": 0.72}, {"member": "Be_Si–Mg_Si", "note": "It lies on the hexagonal site of Si and the hexagonal site of Si. Its own record has further notes.", "HSE06": 0.72, "DD-r²SCAN": 0.86, "HISS": 0.93, "r²SCAN": 0.43}, {"member": "Al_Si–Be_Si", "note": "It lies on the hexagonal site of Si and the hexagonal site of Si. Its own record has further notes.", "HSE06": 0.28}, {"member": "Be_Si–P_C", "note": "It lies on the hexagonal site of Si and the quasi-cubic site of C.", "DD-r²SCAN": 0.8, "HISS": 0.81, "r²SCAN": 0.44}, {"member": "Be_Si–P_Si", "note": "It lies on the hexagonal site of Si and the quasi-cubic site of Si.", "HSE06": 0.72, "DD-r²SCAN": 0.9, "r²SCAN": 0.42}, {"member": "Be_Si–Cl_C", "note": "It lies on the hexagonal site of C and the quasi-cubic site of Si. Its own record has further notes.", "HSE06": 2.85, "DD-r²SCAN": 3.03, "HISS": 3.26, "r²SCAN": 2.43}, {"member": "Be_Si–Sc_Si", "note": "It lies on the quasi-cubic site of Si and the quasi-cubic site of Si. Its own record has further notes.", "HSE06": 0.46, "DD-r²SCAN": 0.57, "HISS": 0.74}, {"member": "Be_Si–Ti_Si", "note": "It lies on the hexagonal site of Si and the quasi-cubic site of Si. Its own record has further notes.", "HSE06": 0.42, "DD-r²SCAN": 0.55, "HISS": 0.58, "r²SCAN": 0.21}, {"member": "Be_Si–V_Si", "note": "It lies on the hexagonal site of Si and the quasi-cubic site of Si. Its own record has further notes.", "HSE06": 0.58, "DD-r²SCAN": 0.76, "HISS": 0.91, "r²SCAN": 0.29}, {"member": "Be_Si–Ga_Si", "note": "It lies on the hexagonal site of Si and the hexagonal site of Si. Its own record has further notes.", "HSE06": 0.27, "HISS": 0.43, "r²SCAN": 0.17}, {"member": "Be_Si–Ge_Si", "note": "It lies on the hexagonal site of Si and the hexagonal site of Si. Its own record has further notes.", "HSE06": 0.36, "HISS": 0.58, "r²SCAN": 0.17}, {"member": "As_Si–Be_Si", "note": "It lies on the hexagonal site of Si and the quasi-cubic site of Si.", "HSE06": 0.73, "DD-r²SCAN": 0.91, "HISS": 1.07, "r²SCAN": 0.43}]}, {"quantity": "the mean of the two charges' relaxation energies, in eV", "methods_and_checks": ["DFT, in supercells of 120 to 224 sites, with the screened hybrid HSE06, r²SCAN with 1/ε∞ of exact exchange (DD-r²SCAN), the middle-range hybrid HISS and plain r²SCAN. Each has its own band edges and its own curves, along the line between the two charges' minima. A small v is a vacancy. These missed their lab check: 20 in HSE06, mostly in GaN, were too large by 0.17 eV on average (53% of their mean), as an offset and not a factor, though changes within a host were good to 28%."], "members": [{"member": "Be_Si", "note": "It lies on the hexagonal site of Si. Its own record has further notes. HSE06's, DD-r²SCAN's, HISS's and r²SCAN's rest on an extended curve.", "DD-r²SCAN": 0.44, "HISS": 0.65, "r²SCAN": 0.19}, {"member": "Be_Si–H_i", "note": "It lies on the quasi-cubic site of Si. Its own record has further notes. HSE06's, DD-r²SCAN's and HISS's rest on an extended curve.", "HSE06": 0.34, "DD-r²SCAN": 0.4, "HISS": 0.62}, {"member": "Be_Si–Be_Si", "note": "It lies on the hexagonal site of Si and the hexagonal site of Si. HSE06's, DD-r²SCAN's and HISS's rest on an extended curve.", "DD-r²SCAN": 0.4, "HISS": 0.54}, {"member": "B_C–Be_Si", "note": "It lies on the hexagonal site of Si and the quasi-cubic site of C. 0 is never the stable charge. r²SCAN's rests on an extended curve.", "HSE06": 0.22, "DD-r²SCAN": 0.22, "HISS": 0.32}, {"member": "B_Si–Be_Si", "note": "It lies on the hexagonal site of Si and the hexagonal site of Si. HSE06's, DD-r²SCAN's and HISS's rest on an extended curve.", "HSE06": 0.27, "DD-r²SCAN": 0.32, "HISS": 0.57}, {"member": "Be_Si–N_C", "note": "It lies on the hexagonal site of C and the hexagonal site of Si. HSE06's, DD-r²SCAN's, HISS's and r²SCAN's rest on an extended curve.", "HSE06": 0.61, "DD-r²SCAN": 0.67, "HISS": 0.86, "r²SCAN": 0.4}, {"member": "Be_Si–F_C", "note": "It lies on the hexagonal site of Si and the quasi-cubic site of C. 0 is never the stable charge. Its own record has further notes.", "HSE06": 1.13, "DD-r²SCAN": 1.17, "HISS": 1.28}, {"member": "Be_Si–F_i", "note": "It lies on the hexagonal site of Si. In r²SCAN the relaxation energy of Be_Si–F_i(0) is from a calculated point that the curves leave out, where the carrier has partly spread.", "HSE06": 0.9, "DD-r²SCAN": 0.95, "HISS": 1.08}, {"member": "Be_Si–Mg_Si", "note": "It lies on the hexagonal site of Si and the hexagonal site of Si. Its own record has further notes.", "HSE06": 0.31, "HISS": 0.42, "r²SCAN": 0.21}, {"member": "Al_Si–Be_Si", "note": "It lies on the hexagonal site of Si and the hexagonal site of Si. Its own record has further notes. HSE06's, DD-r²SCAN's and HISS's rest on an extended curve. In HSE06, DD-r²SCAN and HISS Al_Si–Be_Si(-1) changes its electronic state on the way to the conduction band, probably as its remaining hole hops to the carrier's atom.", "HSE06": 0.3, "DD-r²SCAN": 0.32}, {"member": "Be_Si–P_C", "note": "It lies on the hexagonal site of Si and the quasi-cubic site of C.", "HSE06": 0.32, "DD-r²SCAN": 0.32, "HISS": 0.37}, {"member": "Be_Si–P_Si", "note": "It lies on the hexagonal site of Si and the quasi-cubic site of Si. HSE06's, DD-r²SCAN's and r²SCAN's rest on an extended curve.", "HSE06": 0.63, "DD-r²SCAN": 0.69, "HISS": 0.82, "r²SCAN": 0.47}, {"member": "Be_Si–Cl_C", "note": "It lies on the hexagonal site of C and the quasi-cubic site of Si. Its own record has further notes.", "HSE06": 0.47, "HISS": 0.56, "r²SCAN": 0.44}, {"member": "Be_Si–Sc_Si", "note": "It lies on the quasi-cubic site of Si and the quasi-cubic site of Si. Its own record has further notes.", "HSE06": 0.62, "DD-r²SCAN": 0.64, "HISS": 0.81}, {"member": "Be_Si–Ti_Si", "note": "It lies on the hexagonal site of Si and the quasi-cubic site of Si. Its own record has further notes. r²SCAN's rests on an extended curve.", "HSE06": 0.42, "HISS": 0.6, "r²SCAN": 0.29}, {"member": "Be_Si–V_Si", "note": "It lies on the hexagonal site of Si and the quasi-cubic site of Si. Its own record has further notes. r²SCAN's rests on an extended curve.", "HSE06": 0.62, "HISS": 0.85, "r²SCAN": 0.46}, {"member": "Be_Si–Ga_Si", "note": "It lies on the hexagonal site of Si and the hexagonal site of Si. Its own record has further notes. HSE06's, DD-r²SCAN's, HISS's and r²SCAN's rest on an extended curve. In HSE06, DD-r²SCAN and HISS Be_Si–Ga_Si(-1) changes its electronic state on the way to the conduction band, probably as its remaining hole hops to the carrier's atom.", "HISS": 0.71}, {"member": "Be_Si–Ge_Si", "note": "It lies on the hexagonal site of Si and the hexagonal site of Si. Its own record has further notes. In HSE06, DD-r²SCAN and HISS Be_Si–Ge_Si(-1) changes its electronic state on the way to the conduction band, probably as its remaining hole hops to the carrier's atom.", "HISS": 0.61}, {"member": "As_Si–Be_Si", "note": "It lies on the hexagonal site of Si and the quasi-cubic site of Si. HSE06's, DD-r²SCAN's and r²SCAN's rest on an extended curve.", "HSE06": 0.63, "HISS": 0.81, "r²SCAN": 0.47}]}, {"quantity": "the classical barrier to capturing an electron, in eV, where the level is in the gap and the curves give one under 2.5", "methods_and_checks": ["DFT, in supercells of 120 to 224 sites, with the screened hybrid HSE06, r²SCAN with 1/ε∞ of exact exchange (DD-r²SCAN), the middle-range hybrid HISS and plain r²SCAN. Each has its own band edges and its own curves, along the line between the two charges' minima. A small v is a vacancy. These missed their lab check: half of 16 in HSE06 were 0.12 to 2.3 eV where the measured activation energy is under 0.09, so a high one doesn't show that the real capture is slow."], "members": [{"member": "Be_Si", "note": "It lies on the hexagonal site of Si. Its own record has further notes. HSE06's is over 2.5."}, {"member": "Be_Si–H_i", "note": "It lies on the quasi-cubic site of Si. Its own record has further notes."}, {"member": "Be_Si–Be_Si", "note": "It lies on the hexagonal site of Si and the hexagonal site of Si. HSE06's is over 2.5. DD-r²SCAN's and HISS's rest on an extended curve."}, {"member": "B_C–Be_Si", "note": "It lies on the hexagonal site of Si and the quasi-cubic site of C. 0 is never the stable charge. HSE06's is over 2.5."}, {"member": "B_Si–Be_Si", "note": "It lies on the hexagonal site of Si and the hexagonal site of Si. HSE06's is over 2.5. HISS's rests on an extended curve."}, {"member": "Be_Si–N_C", "note": "It lies on the hexagonal site of C and the hexagonal site of Si."}, {"member": "Be_Si–F_C", "note": "It lies on the hexagonal site of Si and the quasi-cubic site of C. 0 is never the stable charge. Its own record has further notes.", "r²SCAN": 0.03}, {"member": "Be_Si–F_i", "note": "It lies on the hexagonal site of Si."}, {"member": "Be_Si–Mg_Si", "note": "It lies on the hexagonal site of Si and the hexagonal site of Si. Its own record has further notes. HSE06's is over 2.5."}, {"member": "Al_Si–Be_Si", "note": "It lies on the hexagonal site of Si and the hexagonal site of Si. Its own record has further notes. HSE06's is over 2.5. In HSE06 Al_Si–Be_Si(-1) changes its electronic state on the way to the conduction band, probably as its remaining hole hops to the carrier's atom."}, {"member": "Be_Si–P_C", "note": "It lies on the hexagonal site of Si and the quasi-cubic site of C. HSE06's is over 2.5."}, {"member": "Be_Si–P_Si", "note": "It lies on the hexagonal site of Si and the quasi-cubic site of Si."}, {"member": "Be_Si–Cl_C", "note": "It lies on the hexagonal site of C and the quasi-cubic site of Si. Its own record has further notes.", "HSE06": 0.01, "DD-r²SCAN": 0.0, "HISS": 0.0, "r²SCAN": 0.03}, {"member": "Be_Si–Sc_Si", "note": "It lies on the quasi-cubic site of Si and the quasi-cubic site of Si. Its own record has further notes. HSE06's is over 2.5."}, {"member": "Be_Si–Ti_Si", "note": "It lies on the hexagonal site of Si and the quasi-cubic site of Si. Its own record has further notes. HSE06's, DD-r²SCAN's and HISS's rest on an extended curve."}, {"member": "Be_Si–V_Si", "note": "It lies on the hexagonal site of Si and the quasi-cubic site of Si. Its own record has further notes."}, {"member": "Be_Si–Ga_Si", "note": "It lies on the hexagonal site of Si and the hexagonal site of Si. Its own record has further notes. HSE06's is over 0.5. In HSE06 Be_Si–Ga_Si(-1) changes its electronic state on the way to the conduction band, probably as its remaining hole hops to the carrier's atom."}, {"member": "Be_Si–Ge_Si", "note": "It lies on the hexagonal site of Si and the hexagonal site of Si. Its own record has further notes. HSE06's is over 2.4. DD-r²SCAN's and HISS's rest on an extended curve. In HSE06, DD-r²SCAN and HISS Be_Si–Ge_Si(-1) changes its electronic state on the way to the conduction band, probably as its remaining hole hops to the carrier's atom."}, {"member": "As_Si–Be_Si", "note": "It lies on the hexagonal site of Si and the quasi-cubic site of Si."}]}, {"quantity": "the classical barrier to capturing a hole, in eV, where the level is in the gap and the curves give one under 2.5", "methods_and_checks": ["DFT, in supercells of 120 to 224 sites, with the screened hybrid HSE06, r²SCAN with 1/ε∞ of exact exchange (DD-r²SCAN), the middle-range hybrid HISS and plain r²SCAN. Each has its own band edges and its own curves, along the line between the two charges' minima. A small v is a vacancy. These missed their lab check: half of 16 in HSE06 were 0.12 to 2.3 eV where the measured activation energy is under 0.09, so a high one doesn't show that the real capture is slow."], "members": [{"member": "Be_Si", "note": "It lies on the hexagonal site of Si. Its own record has further notes. HSE06's, DD-r²SCAN's, HISS's and r²SCAN's rest on an extended curve.", "HSE06": 0.0, "DD-r²SCAN": 0.03, "HISS": 0.0, "r²SCAN": 0.0}, {"member": "Be_Si–H_i", "note": "It lies on the quasi-cubic site of Si. Its own record has further notes. HSE06's, DD-r²SCAN's and HISS's rest on an extended curve.", "HSE06": 0.0, "DD-r²SCAN": 0.03, "HISS": 0.0}, {"member": "Be_Si–Be_Si", "note": "It lies on the hexagonal site of Si and the hexagonal site of Si. HSE06's, DD-r²SCAN's and HISS's rest on an extended curve.", "HSE06": 0.0, "DD-r²SCAN": 0.03, "HISS": 0.0}, {"member": "B_C–Be_Si", "note": "It lies on the hexagonal site of Si and the quasi-cubic site of C. 0 is never the stable charge. HSE06's, DD-r²SCAN's, HISS's and r²SCAN's rest on an extended curve.", "HSE06": 0.04, "HISS": 0.04, "r²SCAN": 0.01}, {"member": "B_Si–Be_Si", "note": "It lies on the hexagonal site of Si and the hexagonal site of Si. HSE06's, DD-r²SCAN's and HISS's rest on an extended curve.", "HSE06": 0.0, "DD-r²SCAN": 0.03, "HISS": 0.0}, {"member": "Be_Si–N_C", "note": "It lies on the hexagonal site of C and the hexagonal site of Si. HSE06's, DD-r²SCAN's, HISS's and r²SCAN's rest on an extended curve.", "HSE06": 0.0, "DD-r²SCAN": 0.02, "HISS": 0.0, "r²SCAN": 0.0}, {"member": "Be_Si–F_C", "note": "It lies on the hexagonal site of Si and the quasi-cubic site of C. 0 is never the stable charge. Its own record has further notes. HSE06's, DD-r²SCAN's, HISS's and r²SCAN's rest on an extended curve.", "r²SCAN": 0.07}, {"member": "Be_Si–F_i", "note": "It lies on the hexagonal site of Si. HSE06's, DD-r²SCAN's, HISS's and r²SCAN's rest on an extended curve.", "HSE06": 0.05, "HISS": 0.08, "r²SCAN": 0.0}, {"member": "Be_Si–Mg_Si", "note": "It lies on the hexagonal site of Si and the hexagonal site of Si. Its own record has further notes. HSE06's and r²SCAN's rest on an extended curve.", "r²SCAN": 0.07}, {"member": "Al_Si–Be_Si", "note": "It lies on the hexagonal site of Si and the hexagonal site of Si. Its own record has further notes. HSE06's, DD-r²SCAN's and HISS's rest on an extended curve.", "HSE06": 0.0, "DD-r²SCAN": 0.02, "HISS": 0.01}, {"member": "Be_Si–P_C", "note": "It lies on the hexagonal site of Si and the quasi-cubic site of C. HSE06's, DD-r²SCAN's, HISS's and r²SCAN's rest on an extended curve.", "r²SCAN": 0.07}, {"member": "Be_Si–P_Si", "note": "It lies on the hexagonal site of Si and the quasi-cubic site of Si. HSE06's, DD-r²SCAN's, HISS's and r²SCAN's rest on an extended curve.", "HSE06": 0.03, "DD-r²SCAN": 0.07, "HISS": 0.04, "r²SCAN": 0.01}, {"member": "Be_Si–Cl_C", "note": "It lies on the hexagonal site of C and the quasi-cubic site of Si. Its own record has further notes. HSE06's is over 2.5. r²SCAN's rests on an extended curve."}, {"member": "Be_Si–Sc_Si", "note": "It lies on the quasi-cubic site of Si and the quasi-cubic site of Si. Its own record has further notes. HSE06's, DD-r²SCAN's and HISS's rest on an extended curve.", "HSE06": 0.06, "DD-r²SCAN": 0.09, "HISS": 0.05}, {"member": "Be_Si–Ti_Si", "note": "It lies on the hexagonal site of Si and the quasi-cubic site of Si. Its own record has further notes. HSE06's, DD-r²SCAN's, HISS's and r²SCAN's rest on an extended curve.", "HSE06": 0.01, "DD-r²SCAN": 0.05, "HISS": 0.02, "r²SCAN": 0.0}, {"member": "Be_Si–V_Si", "note": "It lies on the hexagonal site of Si and the quasi-cubic site of Si. Its own record has further notes. HSE06's, DD-r²SCAN's, HISS's and r²SCAN's rest on an extended curve.", "HSE06": 0.0, "DD-r²SCAN": 0.02, "HISS": 0.01, "r²SCAN": 0.0}, {"member": "Be_Si–Ga_Si", "note": "It lies on the hexagonal site of Si and the hexagonal site of Si. Its own record has further notes. HSE06's, DD-r²SCAN's, HISS's and r²SCAN's rest on an extended curve.", "HSE06": 0.0, "DD-r²SCAN": 0.0, "HISS": 0.01, "r²SCAN": 0.0}, {"member": "Be_Si–Ge_Si", "note": "It lies on the hexagonal site of Si and the hexagonal site of Si. Its own record has further notes. HSE06's, DD-r²SCAN's and HISS's rest on an extended curve.", "HSE06": 0.0, "DD-r²SCAN": 0.03, "HISS": 0.0}, {"member": "As_Si–Be_Si", "note": "It lies on the hexagonal site of Si and the quasi-cubic site of Si. HSE06's, DD-r²SCAN's, HISS's and r²SCAN's rest on an extended curve.", "HSE06": 0.03, "DD-r²SCAN": 0.08, "HISS": 0.09, "r²SCAN": 0.01}]}]}